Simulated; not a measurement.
{"formula": "La2MnSi", "space_group": "Amm2", "property": "magnetocrystalline anisotropy and orbital moments", "method": {"name": "r²SCAN with spin–orbit coupling, in the projected form, by second variation, summed by tetrahedra", "program": "dft", "known_error": "On 20 ferromagnetic metals in our tests, given their measured structures and orders, it had the measured easy direction for 16 and the anisotropy constant within a factor of two for 10, but another order can reverse its sign. r²SCAN has no unique form for spins that can tilt. On 60 random magnets with small cells, in the DFT code but with smearing, older PAW data and coarser k-meshes, the spin–orbit part in its multicollinear form, which we trust less, differed from the projected form's by a median of 21%, and had the other sign for 6. In the projected form, second variation came within 10% of self-consistent runs for 56 of the 58 of those that had both."}, "notes": ["The anisotropy is for 0 K, and includes the dipolar energy. We haven't tested the orbital moments against measurements.", "An element's sites are numbered as they come in the structure.", "The remaining notes are on the crystal's structure and ground state.", "r²SCAN can give a metal moments that are too large, or that the real one lacks, and can choose the wrong order."], "caution": "Some of these results are doubtful; see the notes after them.", "structure": {"cell": {"a": 4.331, "b": 4.321, "c": 11.759}, "sites": [["La", "2a", 0, 0, 0], ["La", "2b", 0.5, 0, 0.2856], ["Mn", "2a", 0, 0, 0.7001], ["Si", "2b", 0.5, 0, 0.5788]], "relaxed_in": "r²SCAN", "starting_structure": "a calculated one from the Alexandria database"}, "values": {"anisotropy_constant_MJ_per_m3": 0.11, "anisotropy_energy_meV_per_magnetic_atom": 0.077, "easy_axis": "a", "hard_axis": "c", "direction_is_clear_of_the_k_point_error": false, "spin_magnetisation_T": 0.32, "orbital_moments_μB": {"spins along a": {"La1": -0.015, "La2": -0.012, "Mn": -0.008}, "spins along b": {"La1": -0.018, "La2": -0.017, "Mn": -0.009}}}, "ground_state": {"method": "r²SCAN", "program": "dft", "energy_above_hull_meV_per_atom": null, "magnetic_order": "ferromagnetic"}, "notes_on_the_results": {"notes": ["Spin–orbit coupling is added to the collinear state by second variation. In r²SCAN the spin moments within atomic spheres are La1 −0.17, La2 −0.24, Mn 3.88 μB.", "The easiest direction comes out as a. Spins along b cost 0.077 meV per magnetic atom more, and along c, the hardest, 0.097. The barrier between the first two is K = 0.113 MJ/m³, to within about 0.063 from the k-points and how they are summed. K is too near its error, so which direction is easier isn't settled.", "In meV per magnetic atom, the energy along b less that along a is made of +0.069 from spin–orbit coupling in second variation with smearing, +0.000 from removing the smearing and +0.009 from the dipolar fields between the atoms (without a sample's shape). Half the change in each element's spin–orbit energy is La +0.054, Mn +0.025, Si +0.003. That splits what two elements cause together equally between them, and would add up to the first part if second order were exact.", "Orbital moments are means over a site's atoms, projected on orthogonalised (Löwdin) atomic orbitals, in second variation, and positive where parallel to the atom's spin.", "The anisotropy field 2|K|/M would be 0.89 T and the hardness 1.19, but no field, magnetic hardness or energy product is given as a value, since K's sign isn't settled.", "The dipolar part is summed over the spin density of the run without spin–orbit coupling. It leaves out each atom's field on itself, taking an atom to be all the points that lie nearest to it. With touching spheres as the atoms, it would be +0.016 meV per magnetic atom, in place of +0.009.", "In its projected form, r²SCAN sees the spin density only along the direction that is being tested, so a tilt of the spins away from that direction has no exchange field.", "The finest k-mesh has 4,320 points. The directions' energies are summed on it by tetrahedra, which have no smearing but converge more slowly with the k-mesh. The density, the spin and orbital moments and the elements' shares have a Gaussian smearing of 0.1 eV. The PAW data and the cutoff, of 528 eV, are the defaults of the DFT code.", "The remaining notes are on the crystal's structure and ground state.", "The energy above the hull isn't given."]}, "run_times": {"this_property": ["r²SCAN single point (4 atoms, 540 k-points, spin-polarised): 33 s on 4 vCPUs (Intel Xeon).", "NumPy and SciPy, dipolar sum over the spin density: 2 s on 4 vCPUs (Intel Xeon).", "r²SCAN single point with force-theorem magnetic anisotropy, continued from the converged state (4 atoms, 540 k-points, 4,320-point k-mesh for the non-self-consistent bands, spin-polarised): 3.8 min on 4 vCPUs (Intel Xeon).", "Together these used 17 vCPU-minutes."]}}